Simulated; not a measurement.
{"formula": "Mg4P6N12S", "space_group": "I-43m", "property": "point defect", "of": {"defect": "S vacancy"}, "method": {"name": "r²SCAN supercell at one k-point, searched from several starting structures in PBEsol, corrected for its size, and set against HSE06's band edges", "program": "VASP 6.6.1, with our DFT code for the band edges and the permittivity, and pydefect 0.10.1 for the correction", "known_error": "Seven anion vacancies' levels were 0.6 eV from measured ones on average; formation energies were 0.5 eV off for Schottky and Frenkel pairs, nearly all in halides, and a like calculation of neutral oxygen vacancies was 0.8 eV off."}, "notes": ["The remaining notes are on the crystal's structure and ground state.", "The gap in r²SCAN is typically 20 to 30% too narrow, by our tests."], "caution": "Some of these results are doubtful; see the notes after them.", "structure": {"cell": {"a": 8.285}, "sites": [["Mg", "8c", 0.1713, 0.1713, 0.1713], ["P", "12d", 0.25, 0.5, 0], ["N", "24g", 0.1428, 0.1428, 0.4173], ["S", "2a", 0, 0, 0]], "relaxed_in": "r²SCAN", "starting_structure": "a measured one from the Crystallography Open Database"}, "values": {"host_band_gap_eV": 6.35, "stable_charges": [2, 1, 0, -1, -2], "further_charges_may_be_stable": true, "transition_levels": [{"charges": "+2/+1", "above_valence_band_eV": 1.98, "below_conduction_band_eV": 4.38}, {"charges": "+1/0", "above_valence_band_eV": 2.69, "below_conduction_band_eV": 3.67}, {"charges": "0/-1", "above_valence_band_eV": 5.4, "below_conduction_band_eV": 0.96}, {"charges": "-1/-2", "above_valence_band_eV": 5.94, "below_conduction_band_eV": 0.41}], "formation_energy_with_fermi_level_at_valence_band_top_eV": {"+2": -3.1, "+1": -1.12, "0": 1.56, "-1": 6.96, "-2": 12.9, "-3": 19.34}, "formation_energy_with_fermi_level_in_mid_gap_eV": 1.56, "growth_for_these_energies": {"favours_the_defect": "most", "chemical_potentials_from_elements_at_0_K_eV": {"S": -3.62}, "in_equilibrium_with": ["N₂ gas at 1000 K and 1 bar", "solid MgP₄ from the Materials Project", "solid Mg₂PN₃ from the Materials Project"]}, "opposite_growth": {"chemical_potentials_from_elements_at_0_K_eV": {"S": -0.76}, "in_equilibrium_with": ["N₂ gas at 1000 K and 1 bar", "elemental P", "solid MgS from the Materials Project"], "adds_to_formation_energy_eV": 2.86}, "unpaired_electrons": {"+2": 0, "+1": 1, "0": 0, "-1": 1, "-2": 2}, "capture_of_a_carrier": {"charge_before": 1, "captures": "electron", "zero_phonon_line_eV": 3.67, "relaxation_energy_eV": 0.98, "mean_phonon_energy_meV": 44, "huang_rhys_factor": 22.1, "classical_barrier_to_nonradiative_capture_eV": 1.84, "emission_peak_if_radiative_eV": 2.69, "emission_width_at_300_K_eV": 0.59}}, "ground_state": {"method": "r²SCAN", "program": "our DFT code", "energy_above_hull_meV_per_atom": 0, "magnetic_order": "none"}, "notes_on_the_results": {"notes": ["Charges from +2 to −4 were calculated, in a supercell of 92 atoms whose images lie 11.7 Å apart. There, at one mean-value k-point, away from Γ, VASP relaxed 22 defect structures with PBEsol, and then, with r²SCAN, the best at each charge that the defect held. A relaxation stops, often at its first step in the second functional, once it is predicted to gain under 4 meV more in the first or 8 meV in the second, and that gain is counted. One that runs out of steps may have up to 50 meV left. The size correction (after Kumagai and Oba) uses a static permittivity of 7.4.", "Aligned by the mean electrostatic potential, HSE06's valence-band top lies 0.66 eV below r²SCAN's, and its conduction-band bottom 0.17 eV above r²SCAN's, whose gap is 5.52 eV with the supercell's settings. Unless it is said below, a deep level stays put while those edges move, so its depth changes by that edge's shift.", "At a charge of +2, its 4 nearest Mg (at first 2.46 Å away) move about 0.45 Å outwards. At a charge of +1, with one unpaired electron and 56% of the atoms' spin on four Mg and four N, its 4 nearest Mg (at first 2.46 Å away) move about 0.15 Å outwards. At a charge of 0, its 4 nearest Mg (at first 2.46 Å away) move about 0.1 Å inwards. At a charge of −1, with one unpaired electron and 57% of the atoms' spin on four Mg, its 4 nearest Mg (at first 2.46 Å away) move about 0.25 Å inwards. At a charge of −2, with two unpaired electrons and 54% of the atoms' spin on four Mg, its 4 nearest Mg (at first 2.46 Å away) move about 0.4 Å inwards.", "At a charge of +1 the defect can capture an electron from the conduction-band bottom, which frees 3.67 eV. The atoms then move, by 2.5 amu^½ Å in mass-weighted distance, and give 0.98 eV to phonons, so the emission peaks at 2.69 eV. Of that relaxation, 0.27 eV is the correction for the cell's size, mostly for the ions' polarisation beyond it. The motion and its forces are only those within the cell. By the forces that set off that motion, the phonons' mean energy is 44 meV, and so the Huang–Rhys factor is 22. That makes the band 0.49 eV wide at half its height in the cold, and 0.59 eV at 300 K. The two states' parabolas cross 1.8 eV up, which is the classical barrier to capture without light. Any error in HSE06's gap passes into these energies. Stiff modes rule the phonons' mean energy, so the Huang–Rhys factor is a lower bound. In our tests in GaN, this method's emission peaks were 0.15 to 0.9 eV too low.", "With the Fermi level at the conduction-band bottom, N on S's site and a distant vacancy of N together cost 2.7 eV less, so there this vacancy may turn into such a pair.", "With the Fermi level at the valence-band top, the formation energy is 26.92 eV at a charge of −4. By these runs that charge is never stable, and in a larger cell the defect may not keep it.", "N₂ is taken as no richer than at 1000 K and 1 bar, and all else is at 0 K. With the Fermi level less than 1.55 eV above the valence-band top its energy is below zero, so it would form until it had pushed the Fermi level back.", "The size correction reaches 2.6 eV, so the energy at a charge of −3 is less sure. Each charge's spin was chosen at a k-point that splits degenerate levels, and in PBEsol unless another came close there, so a higher one may be the true one. HSE06 often makes so wide a gap too narrow, by a few tenths of an eV or, in the widest, by over 2 eV, so levels may lie further from one edge or both than is given, and one just inside the true gap may be missed. The edges' error also passes into the formation energies of charged states, and of those with a shallow or localised carrier."]}, "run_times": {"this_property": ["Our DFT code, r²SCAN single point (23 atoms, 32 k-points): 11 s on 4 vCPUs (AMD EPYC).", "Our DFT code, HSE06 single point with band energies (23 atoms, 3×3×3 k-mesh, bands at 2 k-points): 33 s on 16 vCPUs (AMD EPYC).", "Our DFT code, r²SCAN single point with band energies (23 atoms, 4×4×4 k-mesh, bands at 4 k-points): 13 s on 4 vCPUs (AMD EPYC).", "Our DFT code, r²SCAN DFPT Γ-point phonons, permittivity and Born charges with their ground state (23 atoms, 32 k-points, further k-points of its own for the field's response): 92 s on 16 vCPUs (Intel Xeon).", "pydefect, finite-size charge corrections, 26 runs: 2 to 3 s each on 4 vCPUs, summing to 59 s.", "Its runs, timed or not, include those on the perfect crystal, and any on an element, but not those behind its hull of competing phases."]}}